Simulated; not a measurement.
{"formula": "Sr2AgPbCl8", "space_group": "P-1", "property": "effective masses", "method": {"name": "r²SCAN+rVV10 without spin–orbit coupling or phonons, as the bare bands' conductivity masses, averaged over each edge's carriers at 300 K", "program": "The DFT code and BoltzTraP2 26.3.1"}, "notes": ["A carrier's mass is the harmonic mean over directions.", "The distance to the next band is the least at one k-point, among the states within 0.1 eV of the edge.", "The moments are held in their order, which a real crystal may have lost at 300 K. Another order, even of nearly the same energy, can halve or double a heavy mass.", "Values are capped at 50 mₑ. A heavier mass is only rough, and the interpolation's noise can make it far too light.", "The remaining notes are on the crystal's structure and ground state.", "Without a U, the gap in r²SCAN+rVV10 of a compound with moments on an open d shell can be several times too narrow.", "r²SCAN+rVV10 can choose the wrong magnetic order, or give one to a crystal that really has none."], "caution": "Some of these results are doubtful; see the notes after them.", "values": {"electron_mass_mₑ": 14, "electron_masses_by_direction_mₑ": {"at 5° from [1−10]": 6.7, "at 12° from the normal to the ab plane": 22, "at 22° from [110]": "over 50"}, "electron_density_of_states_mass_mₑ": 7.3, "effective_density_of_conduction_states_at_300_K_per_cm3": 4.9e+20, "distance_to_the_next_conduction_band_of_its_spin_eV": 3.11, "hole_mass_mₑ": 26, "hole_masses_by_direction_mₑ": {"at 8° from [1−10]": 15, "at 12° from [10−1]": 26, "at 26° from [111]": "over 50"}, "hole_density_of_states_mass_mₑ": 12, "effective_density_of_valence_states_at_300_K_per_cm3": 1e+21, "distance_to_the_next_valence_band_of_its_spin_eV": 0.36}, "structure": {"cell": {"a": 4.923, "b": 6.878, "c": 9.819, "alpha": 82.44, "beta": 88.31, "gamma": 82.94}, "sites": [["Ag", "1a", 0, 0, 0], ["Sr", "2i", 0.5013, 0.4739, 0.7546], ["Pb", "1b", 0, 0, 0.5], ["Cl", "2i", 0.0344, 0.3028, 0.2634], ["Cl", "2i", 0.0436, 0.1865, 0.7719], ["Cl", "2i", 0.425, 0.7666, -0.0265], ["Cl", "2i", 0.507, 0.7481, 0.4827]], "relaxed_in": "r²SCAN+rVV10", "starting_structure": "a calculated one from the Alexandria database"}, "ground_state": {"method": "r²SCAN+rVV10", "program": "dft", "energy_above_hull_meV_per_atom": 53, "magnetic_order": "antiferromagnetic"}, "notes_on_the_results": {"notes": ["Electrons: 6.65 mₑ at 5° from [1−10], 22.0 at 12° from the normal to the ab plane and 74 at 22° from [110], with a harmonic mean of 14.3. Their density-of-states mass, with all bands and valleys, is 7.28 mₑ. At the edge's own wavevector, the next band of its spin lies 3.82 eV higher. Among the states within 0.1 eV of the edge, that vertical distance falls to about 3.11 eV.", "Holes: 15.4 mₑ at 8° from [1−10], 26.0 at 12° from [10−1] and 88 at 26° from [111], with a harmonic mean of 26.1. Their density-of-states mass, with all bands and valleys, is 11.7 mₑ. At the edge's own wavevector, the next band of its spin lies 0.58 eV lower. Among the states within 0.1 eV of the edge, that vertical distance falls to about 0.36 eV.", "The gap of these bands, 0.62 eV, is well under HSE06's, 1.52, so their edges may be other states than the real ones, or have other shapes.", "The magnetic cell is twice as large as the crystal's primitive cell. That folds the bands, so the next band can be the same one, brought from another wavevector.", "The remaining notes are on the crystal's structure and ground state.", "The crystal's relaxation moved far from the starting structure."], "on_the_method": {"known_error": "We have no test on magnets or on bands as narrow as its electrons' and holes', whose masses depend strongly on the functional, and whose real carriers often hop as small polarons."}}, "run_times": {"this_property": ["r²SCAN+rVV10 single point with band energies, 4 runs (24 atoms, 72 k-points, spin-polarised): from 56 s (bands at 50 k-points) to 3.5 min (bands at 320 k-points) on 16 vCPUs (Intel Xeon), summing to 9.2 min.", "BoltzTraP2, band interpolation and Boltzmann transport (24 atoms, 6 bands, 121 irreducible k-points): 3 s on 4 vCPUs (AMD EPYC).", "Together these used 2.5 vCPU-hours."]}}